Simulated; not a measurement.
{"step": "(CH3)3CNH2* → (CH3)3CNH* + H*", "face": "β-Mo₂N(001)", "about": "Part of a network of reactions for the thermal atomic layer deposition of Mo2N on itself. The slab was cut from the crystal at rev-vdW-DF2's lattice (a = 4.244, c = 7.987 Å), and is 10.3 Å thick, with its lowest 67% of atoms held and Mo and N outermost. In rev-vdW-DF2 it had the lowest surface energy of 12 endings with the film's own formula, of 8 low-index faces that aren't polar, each in its smallest cell. In rev-vdW-DF2's tests of this slab with Cl, CO and an adatom, a finer k-mesh than the energies' moved an energy of adsorption by up to 0.03 eV (1.3%), a wider cell (where the site was the same) by 0.01 eV (0.4%), and more held layers by 0.01 eV (0.6%), where the percentages are of those energies' mean size. In rev-vdW-DF2 3.5% of the bulk crystal's phonon modes are imaginary, down to 125i cm⁻¹, so it may distort, though this slab didn't. By that functional's static energies this ending would take up more N wherever the film is stable, so a lone fragment here binds to a face that would probably be partly covered. Vibrations are taken on a rigid slab, so by the reduced mass the stretch of a bond to one of its N, other than H's, can be a quarter or more too low. The film is taken to be this form of the crystal, though it may grow in another, or be amorphous.", "method": "Plane-wave PAW DFT in our DFT code. rev-vdW-DF2 made the structures and vibrations, from starts that learned potentials proposed, and r²SCAN+rVV10, optB88-vdW and RPBE are single points on those structures. optB88-vdW is close kin to rev-vdW-DF2, so their agreement shows little, and RPBE has no dispersion, so it binds large fragments too weakly. A star marks what is adsorbed. Each fragment is alone in its cell on a clean face, where a film that grows is crowded and rough. Energies are electronic, with no zero-point energy unless they say so. The slab is Mo72N36, with its lowest 72 atoms held, in a cell of 1.08 nm² by 30 Å, with a dipole correction. Its k-mesh is 2×2 shifted for structures and 3×3 shifted for energies, which are extrapolated from a Gaussian smearing of 0.2 eV. Each energy had a search for lower electronic states. rev-vdW-DF2's also tested for a magnet, and the other methods have spin only where it found one. Wavenumbers are with the slab held still, so by the reduced mass the stretch of a bond to one of its atoms is too low, by up to about half where that atom is much the lighter. Reactants and products are each at their lowest found, and apart, from runs that aren't among those timed here. Free molecules and solids were relaxed in rev-vdW-DF2 too, in cells and meshes of their own, and each method has one cutoff for them and the slab. Atoms count as bonded within 1.22 times the sum of their covalent radii plus 0.1 Å, and hollows of different stacking aren't told apart.", "search": "The learned potential PET-MAD began 18 scans and 40 guesses with the bonds half made, and refined the lowest, which it also tried at 24 other places. Another learned potential climbed from 32 copies of the lowest tops. DFT tried 4 of the lowest paths, and a lower one may exist. Moves between sites and conformers are taken to be faster than the step. One calculator jumped between all these structures, which is the likely cause of any warning on its trajectory's energy.", "known_errors": ["Against 15 barriers of small molecules on Ru, Rh, Ir and NiAl, derived from measurements (three are those of functionals that match molecular beams, one of them RPBE), the mean absolute error was 0.41 eV (46% of the mean size) in rev-vdW-DF2, 0.50 (55%) in r²SCAN+rVV10, 0.35 (39%) in optB88-vdW and 0.16 (18%) in RPBE. On average rev-vdW-DF2 put the 7 from the gas 0.56 eV (77%) too low, the 5 splittings on the surface 0.29 eV (31%) too low and the 3 recombinations 0.28 eV (22%) too high. In rev-vdW-DF2, 29 differences between them of over 0.2 eV (0.87 on average) were 58% off, and 86% had the right sign. So rev-vdW-DF2 missed our pass mark (0.2 eV and 25%, with differences under 50% off and 85% right in sign). RPBE met it. Trends between faces are barely tested. No measured case had a halogen, a precursor or a large ligand, or was on Mo or a silicide.", "A random 162 steps were searched again on PET-MAD alone, about three times as hard and from another seed. In rev-vdW-DF2 its top was over 0.1 eV lower (about 14% of a typical barrier) in 24, and that much higher in 11. Only 10 of the lower ones were converged saddles that lead to the products, and those were at most 0.5 eV lower.", "As a test of the program alone, VASP made r²SCAN+rVV10 single points on the same structures for 1099 steps of smaller fragments without spin. Its barriers differed from our DFT code's by a mean 0.004 eV (0.6% of their mean size), and by at most 0.03."], "outcome": "The top is a saddle that was converged on DFT's forces, with a negative curvature along its mode. DFT relaxations from its two sides gave the structures before and after it. Those could stop at 0.05 eV/Å, so either may be a shelf and no true minimum.", "top_above_the_reactants_eV": {"rev-vdW-DF2": 1.03, "r²SCAN+rVV10": 1.08, "optB88-vdW": 1.09, "RPBE": 1.24, "range": "0.21 eV, 19% of their mean size (0.06 eV without RPBE)"}, "top_above_the_free_molecule_eV": {"rev-vdW-DF2": -0.57, "r²SCAN+rVV10": -0.67, "optB88-vdW": -0.58, "RPBE": 0.78, "range": "1.45 eV, 223% of their mean size (0.10 eV without RPBE)", "signs": "differ, but only by RPBE's"}, "reaction_energy_eV": {"rev-vdW-DF2": -0.25, "r²SCAN+rVV10": -0.28, "optB88-vdW": -0.18, "RPBE": 0.17, "range": "0.45 eV, 205% of their mean size (0.10 eV without RPBE)", "signs": "differ, but only by RPBE's"}, "rates": {"about": "By transition-state theory, at kT/h over the highest in free energy of the top and the two sides, with no tunnelling, diffusion or count of equivalent paths. Where two fragments meet, a constant is per site, and is to be multiplied by both coverages. The adsorbate's atoms vibrate harmonically on a rigid slab, with imaginary modes and those under 50 cm⁻¹ raised to that, which understates the entropy of what is loosely bound.", "°C": [200, 300, 400], "forward": {"rev-vdW-DF2_zero_point_change_to_the_top_eV": -0.23, "rev-vdW-DF2_prefactor_over_the_top_at_300_°C_per_s": "3.0e+12", "log10_rate_constant_per_s": {"rev-vdW-DF2": [3.9, 5.4, 6.5], "r²SCAN+rVV10": [3.3, 5.0, 6.2], "optB88-vdW": [3.2, 4.9, 6.1], "RPBE": [1.6, 3.5, 4.9], "range": [2.3, 1.9, 1.6], "range_without_RPBE": [0.7, 0.5, 0.4]}}, "backward": {"rev-vdW-DF2_zero_point_change_to_the_top_eV": -0.02, "rev-vdW-DF2_prefactor_over_the_top_at_300_°C_per_s": "2.6e+13", "log10_rate_constant_per_s": {"rev-vdW-DF2": [-0.1, 2.3, 4.0], "r²SCAN+rVV10": [-0.9, 1.7, 3.5], "optB88-vdW": [0.0, 2.4, 4.1], "RPBE": [2.1, 4.1, 5.6], "range": [3.0, 2.4, 2.1], "range_without_RPBE": [0.9, 0.7, 0.6]}}, "from_the_gas": {"about": "Of an ideal gas that is trapped at every collision, and then either leaves or takes this step, on 15 sites a nm².", "collisions_per_site_and_s_at_10_Pa": [9400.0, 8600.0, 7900.0], "log10_chance_per_collision": {"rev-vdW-DF2": [0.0, 0.0, -0.1], "r²SCAN+rVV10": [0.0, 0.0, 0.0], "optB88-vdW": [0.0, 0.0, -0.1], "RPBE": [-11.6, -10.3, -9.4], "range": [11.6, 10.3, 9.4], "range_without_RPBE": [0.0, 0.0, 0.1]}}}, "in_rev-vdW-DF2": {"apart": {"(CH3)3CNH2*": "N to 1 Mo", "(CH3)3CNH*": "H to 1 Mo; N to 2 Mo", "H*": "H to 4 Mo"}, "along_the_path": {"before": {"eV_against_the_top_on_the_structures_mesh": -0.96, "parting_N14–H15_Å": 1.03, "bonded": "N to 1 Mo"}, "top": {"eV_against_the_top_on_the_structures_mesh": 0.0, "parting_N14–H15_Å": 1.48, "bonded": "N to 1 Mo; H to 1 Mo"}, "after": {"eV_against_the_top_on_the_structures_mesh": -0.99, "parting_N14–H15_Å": 3.25, "bonded": "N to 1 Mo; H to 2 Mo"}}, "at_the_top": {"bonds_to_the_slab_Å": {"N14–Mo(s)": [2.16], "H15–Mo(s)": [2.08]}, "own_bonds_Å": {"C1–C5": 1.54, "C5–C6": 1.53, "C5–C10": 1.53, "C5–N14": 1.49}, "bader_charge_e": -0.4, "bader_charges_e": {"C1": 0.02, "C5": 0.35, "C6": 0.02, "C10": -0.04, "N14": -1.03}, "work_function_eV": {"clean": 4.15, "with_it": 3.53}, "d_band_centre_of_the_bonded_atoms_when_clean_eV": -0.3, "largest_move_of_a_slab_atom_Å": 0.1, "wavenumbers_cm-1": "1334i 40 80 93 141 187 213 243 282 321 350 369 451 466 535 600 750 798 874 895 913 927 979 1011 1049 1154 1167 1204 1293 1329 1345 1369 1409 1425 1433 1444 1450 1481 2786 2927 2932 2956 2995 2997 3000 3005 3010 3290", "structure_Å": "C1 0.00 0.00 3.51; H2 -0.84 0.01 2.80; H3 -0.32 -0.52 4.43; H4 0.24 1.04 3.77; C5 1.21 -0.70 2.89; C6 2.39 -0.73 3.88; H7 3.27 -1.21 3.42; H8 2.12 -1.29 4.79; H9 2.67 0.29 4.17; C10 0.84 -2.14 2.51; H11 0.48 -2.70 3.39; H12 -0.02 -2.16 1.80; H13 1.71 -2.69 2.11; N14 1.62 0.06 1.68; H15 2.60 -0.79 0.95; H16 2.13 0.90 1.99; Mo(s) 0.69 0.52 -0.21; Mo(s) 3.62 0.50 -0.33"}}, "notes": ["No barrier was sought between the gas and its adsorbed state."], "run_times": ["a search for a fragment's poses with the learned potential PET-MAD (124 atoms): 905 s on 16 vCPUs (AMD EPYC).", "a search for a step's saddles with the learned potential PET-MAD (124 atoms): 1,732 s on 16 vCPUs (Intel Xeon).", "rev-vdW-DF2 search for a saddle and its ends in our DFT code, with the learned potential PET-MAD choosing the steps, 2 runs (124 atoms): 2,432 to 4,913 s each on 16 vCPUs (Intel Xeon).", "rev-vdW-DF2 relaxation of a slab in our DFT code (108 atoms): 56 s on 16 vCPUs (AMD EPYC).", "rev-vdW-DF2 single point on a slab in our DFT code, with a search for lower electronic states, 3 runs (108 to 124 atoms): 44 to 733 s each on 16 vCPUs (AMD EPYC, Intel Xeon).", "r²SCAN+rVV10 single point on a slab in our DFT code, with a search for lower electronic states, 2 runs (108 to 124 atoms): 206 to 431 s each on 16 vCPUs (AMD EPYC, Intel Xeon).", "optB88-vdW single point on a slab in our DFT code, with a search for lower electronic states, 2 runs (108 to 124 atoms): 107 to 168 s each on 16 vCPUs (Intel Xeon).", "RPBE single point on a slab in our DFT code, with a search for lower electronic states, 2 runs (108 to 124 atoms): 61 to 94 s each on 16 vCPUs (AMD EPYC).", "searches for saddles and their ends with a learned potential, and not DFT (124 atoms): 22 s on one shared H100.", "rev-vdW-DF2 force constants of an adsorbate by finite differences in our DFT code, 3 runs (124 atoms): 699 to 2,018 s each on 16 vCPUs (AMD EPYC, Intel Xeon)."]}